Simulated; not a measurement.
{"material": "amorphous Si₀.₇Ca₀.₃O₁.₀₃N₀.₄₄ on GaN", "family": "amorphous insulators on GaN and silicon carbide", "design": {"channel": "GaN", "host": "Si", "guest": "Ca", "share": 0.3, "nitrogen": 0.3}, "what": "one cell of amorphous Si₀.₇Ca₀.₃O₁.₀₃N₀.₄₄", "formula": "Ca15N22O52Si35", "method": "Quenched from the melt with the learned potential PET-MAD, which also gave the vibrations, and relaxed with its cell in r²SCAN (our DFT code). The gap with vibrations is from one snapshot, so its difference from the gap at rest is noisy. A gap is at Γ. It passes over one filled level for every 20 anions, and up to as many empty ones that are spread over fewer than ten atoms. The optical permittivity is from r²SCAN in VASP.", "check_against_measurements": {"summary": "Barriers for holes were compared with 18 photoemission values from three groups, mostly of simple oxides on GaN. A change of insulator within one group's values was 0.63 eV off, against 1.03 eV for predicting no change, but among the metal oxides alone it was hardly better than predicting no change. Barriers for electrons failed the same check (1.6 eV off, no better than no change), and oxynitrides, the interface's own dipole and the other properties are unchecked.", "properties": {"barrier for holes": {"bar": "missed, with an error in a change of 0.63 eV, where 0.5 was allowed and predicting no change gives 1.03", "least_change_taken_as_resolved": "0.65 eV"}}, "failed": {"barrier for electrons": "an error in a change of 1.63 eV, against a bar of 0.50 and 1.60 for predicting no change"}}, "known_limit": "Against 12 measured cases on GaN and SiC, ten of this method's conduction edges were within about 0.8 eV, as often high as low. MgO's was about 3 eV too low, and that of an oxide of Al and Ti 1.5 eV too high. So a change in the barrier for electrons between insulators was no better than predicting none.", "caveats": ["By our own rule, a cell is partly crystallised if its cations' strongest Bragg peak is over half a perfect crystal's. Glassy ones have 0.15 to 0.4 of it, and some lie between.", "The hybrid's gaps of these glasses can miss those of real films by about 2 eV either way. Silica's is 9.9 eV against a measured 8.9 (Afanas'ev and Stesmans, 2000), and MgO's barriers on GaN are 2.3 eV for holes and 0.1 for electrons, against a measured 1.2 and 2.8 (Supardan and colleagues, 2019)."], "quench_ps": 13.8, "partly_crystallised": false, "density_g_cm3": 2.688, "optical_permittivity_zz": 2.79, "gap_ev": {"r2scan": 3.983, "hse06": 4.933, "dielectric_dependent_pbe0": 6.613, "dielectric_dependent_pbe0_with_vibrations": 6.299}, "cations": {"Ca": {"anions_around": 5.733, "median_bond_angstrom": 2.443}, "Si": {"anions_around": 4.0, "median_bond_angstrom": 1.673}}, "largest_force_left_ev_angstrom": 0.048, "structure_from_learned_potential": {"lattice_angstrom": [[11.938, 0.0, 0.0], [0.0, 11.938, 0.0], [0.0, 0.0, 11.938]], "sites_fractional": [["Si", 0.1031, 0.8233, 0.9937], ["O", 0.9881, 0.14, 0.1807], ["O", 0.8092, 0.8734, 0.8143], ["O", 0.1392, 0.9657, 0.9755], ["Si", 0.3811, 0.36, 0.3675], ["Ca", 0.3905, 0.8143, 0.5779], ["O", 0.1583, 0.3829, 0.817], ["Si", 0.8881, 0.2232, 0.1719], ["Si", 0.5756, 0.0082, 0.8981], ["Si", 0.5416, 0.0029, 0.3705], ["Si", 0.6135, 0.0261, 0.1334], ["O", 0.9695, 0.2413, 0.6422], ["O", 0.9608, 0.6681, 0.2931], ["O", 0.2239, 0.304, 0.0125], ["O", 0.3363, 0.1535, 0.176], ["Si", 0.3986, 0.5331, 0.4874], ["Si", 0.0244, 0.7111, 0.762], ["N", 0.3405, 0.6736, 0.1696], ["Ca", 0.9847, 0.966, 0.2444], ["Si", 0.3906, 0.5479, 0.2086], ["N", 0.0091, 0.7953, 0.8859], ["Si", 0.1592, 0.2567, 0.4629], ["O", 0.3495, 0.444, 0.1279], ["N", 0.0274, 0.9146, 0.4517], ["N", 0.9205, 0.0116, 0.968], ["O", 0.5961, 0.4046, 0.9407], ["O", 0.0148, 0.3708, 0.9871], ["Si", 0.9756, 0.6946, 0.1601], ["O", 0.9138, 0.3612, 0.1797], ["N", 0.0865, 0.5886, 0.7798], ["Si", 0.4665, 0.1836, 0.2314], ["N", 0.483, 0.3109, 0.2837], ["O", 0.2858, 0.5706, 0.5506], ["Si", 0.9272, 0.9097, 0.8592], ["O", 0.6444, 0.0948, 0.4034], ["O", 0.1281, 0.4288, 0.1688], ["O", 0.5972, 0.9087, 0.8058], ["N", 0.7109, 0.582, 0.628], ["O", 0.8175, 0.2054, 0.0523], ["Ca", 0.9999, 0.4245, 0.6746], ["Si", 0.8017, 0.6911, 0.6234], ["N", 0.8476, 0.7229, 0.4936], ["N", 0.4624, 0.082, 0.865], ["Si", 0.1035, 0.8163, 0.5274], ["Si", 0.387, 0.6727, 0.8118], ["Si", 0.567, 0.5798, 0.6537], ["Si", 0.1483, 0.9941, 0.4483], ["Ca", 0.1561, 0.5128, 0.4361], ["Ca", 0.852, 0.9311, 0.5142], ["Si", 0.0487, 0.0514, 0.9115], ["O", 0.5265, 0.539, 0.1772], ["O", 0.5795, 0.9505, 0.2439], ["O", 0.71, 0.7984, 0.6419], ["N", 0.2301, 0.8787, 0.4978], ["O", 0.7934, 0.2098, 0.2747], ["Ca", 0.5182, 0.7956, 0.1526], ["O", 0.2117, 0.7462, 0.9648], ["O", 0.8179, 0.3995, 0.7317], ["Si", 0.5607, 0.3595, 0.8201], ["Ca", 0.2329, 0.8279, 0.2705], ["O", 0.0241, 0.2851, 0.4239], ["N", 0.5024, 0.6219, 0.5338], ["O", 0.7472, 0.0083, 0.1132], ["O", 0.9568, 0.5186, 0.4616], ["Ca", 0.5512, 0.2502, 0.5033], ["Ca", 0.5985, 0.5929, 0.9465], ["O", 0.8591, 0.7518, 0.1173], ["Ca", 0.3251, 0.3692, 0.6645], ["Si", 0.9825, 0.1849, 0.5199], ["N", 0.5666, 0.1549, 0.1389], ["O", 0.069, 0.7931, 0.6596], ["O", 0.4147, 0.6887, 0.9506], ["O", 0.3387, 0.775, 0.7485], ["Si", 0.2911, 0.1219, 0.3064], ["O", 0.8948, 0.6806, 0.7211], ["Si", 0.0039, 0.4365, 0.1087], ["O", 0.1738, 0.3568, 0.5536], ["Si", 0.7817, 0.1049, 0.3696], ["Ca", 0.7887, 0.2002, 0.6749], ["N", 0.5805, 0.4438, 0.7062], ["Si", 0.9505, 0.6516, 0.4304], ["Si", 0.2297, 0.4248, 0.0763], ["O", 0.5514, 0.959, 0.0273], ["O", 0.3169, 0.5509, 0.8043], ["Si", 0.6547, 0.5576, 0.2284], ["O", 0.0129, 0.9972, 0.7897], ["Ca", 0.6449, 0.7365, 0.4415], ["Ca", 0.6273, 0.3387, 0.1304], ["O", 0.198, 0.5187, 0.9827], ["Ca", 0.8405, 0.3777, 0.3944], ["N", 0.6696, 0.6968, 0.2548], ["Si", 0.1867, 0.5247, 0.8456], ["O", 0.727, 0.5613, 0.1045], ["O", 0.6122, 0.2366, 0.775], ["N", 0.3544, 0.5079, 0.3412], ["O", 0.697, 0.4534, 0.2964], ["Si", 0.735, 0.7025, 0.1248], ["O", 0.7388, 0.0146, 0.6588], ["O", 0.3446, 0.8672, 0.0877], ["Si", 0.322, 0.7388, 0.0446], ["O", 0.8168, 0.9822, 0.3303], ["O", 0.7177, 0.3502, 0.5454], ["O", 0.4385, 0.1785, 0.6427], ["N", 0.1189, 0.1243, 0.5098], ["Si", 0.719, 0.4376, 0.6509], ["N", 0.0714, 0.7965, 0.1315], ["O", 0.9779, 0.5686, 0.1012], ["N", 0.4228, 0.3912, 0.5009], ["Ca", 0.339, 0.0422, 0.015], ["O", 0.43, 0.3083, 0.8198], ["O", 0.0815, 0.6921, 0.4657], ["Si", 0.7994, 0.0759, 0.0069], ["O", 0.5305, 0.8955, 0.4498], ["O", 0.518, 0.6439, 0.769], ["O", 0.7007, 0.0717, 0.9118], ["N", 0.4327, 0.0902, 0.3447], ["Si", 0.4779, 0.1822, 0.7693], ["O", 0.0931, 0.1771, 0.8985], ["Si", 0.7087, 0.9064, 0.7284], ["Si", 0.1191, 0.3065, 0.9259], ["N", 0.2662, 0.2571, 0.367], ["O", 0.6533, 0.7508, 0.0311], ["N", 0.1955, 0.021, 0.3135], ["N", 0.8551, 0.1401, 0.4837]]}, "structure_after_r2scan": {"lattice_angstrom": [[12.302, -0.057, 0.232], [-0.057, 11.844, 0.032], [0.232, 0.032, 11.554]], "sites_fractional": [["Si", 0.1026, 0.8177, 0.9907], ["O", 0.9817, 0.1317, 0.182], ["O", 0.8145, 0.864, 0.8212], ["O", 0.1338, 0.9612, 0.9713], ["Si", 0.3772, 0.3641, 0.3733], ["Ca", 0.3732, 0.8037, 0.5643], ["O", 0.1658, 0.3787, 0.8077], ["Si", 0.8879, 0.2188, 0.1757], ["Si", 0.5816, 0.0066, 0.9082], ["Si", 0.5403, 0.0118, 0.3893], ["Si", 0.6219, 0.0285, 0.1478], ["O", 0.9677, 0.2418, 0.6492], ["O", 0.9476, 0.6444, 0.2872], ["O", 0.2202, 0.3016, 0.0114], ["O", 0.3588, 0.1608, 0.1747], ["Si", 0.3989, 0.5442, 0.4861], ["Si", 0.0213, 0.7033, 0.7568], ["N", 0.3371, 0.6782, 0.1715], ["Ca", 0.9548, 0.9524, 0.2362], ["Si", 0.3862, 0.5506, 0.2051], ["N", 0.0104, 0.7876, 0.8839], ["Si", 0.1531, 0.2622, 0.4563], ["O", 0.3431, 0.4477, 0.1221], ["N", 0.0293, 0.9177, 0.4312], ["N", 0.921, 0.0093, 0.9679], ["O", 0.592, 0.4077, 0.9373], ["O", 0.0175, 0.364, 0.9808], ["Si", 0.9663, 0.6864, 0.1533], ["O", 0.9157, 0.3582, 0.1815], ["N", 0.0903, 0.5844, 0.768], ["Si", 0.4794, 0.1907, 0.2392], ["N", 0.4862, 0.3186, 0.2951], ["O", 0.2965, 0.6201, 0.5302], ["Si", 0.9299, 0.9024, 0.8603], ["O", 0.6421, 0.104, 0.4216], ["O", 0.1225, 0.4319, 0.1661], ["O", 0.606, 0.9005, 0.8212], ["N", 0.7126, 0.5805, 0.6273], ["O", 0.8218, 0.2045, 0.0529], ["Ca", 0.991, 0.4275, 0.6725], ["Si", 0.8052, 0.6865, 0.6248], ["N", 0.855, 0.7254, 0.4928], ["N", 0.4715, 0.0756, 0.8711], ["Si", 0.0982, 0.8202, 0.5138], ["Si", 0.3903, 0.6696, 0.8052], ["Si", 0.5705, 0.5741, 0.6448], ["Si", 0.1468, 0.0009, 0.4372], ["Ca", 0.1664, 0.5265, 0.4463], ["Ca", 0.8661, 0.9315, 0.5277], ["Si", 0.0483, 0.0472, 0.9066], ["O", 0.5204, 0.5452, 0.1764], ["O", 0.583, 0.9528, 0.2615], ["O", 0.7183, 0.795, 0.6479], ["N", 0.2206, 0.8851, 0.4923], ["O", 0.796, 0.2072, 0.2846], ["Ca", 0.5133, 0.8012, 0.1593], ["O", 0.2135, 0.7475, 0.9651], ["O", 0.8118, 0.3981, 0.7379], ["Si", 0.5573, 0.3578, 0.8162], ["Ca", 0.2163, 0.8289, 0.2692], ["O", 0.022, 0.2888, 0.4213], ["N", 0.5127, 0.6186, 0.5232], ["O", 0.7514, 0.0045, 0.1209], ["O", 0.9622, 0.5194, 0.4771], ["Ca", 0.557, 0.2787, 0.5043], ["Ca", 0.5943, 0.5983, 0.9461], ["O", 0.8534, 0.7483, 0.1174], ["Ca", 0.3133, 0.3206, 0.6642], ["Si", 0.981, 0.1868, 0.5219], ["N", 0.587, 0.1614, 0.154], ["O", 0.0546, 0.7895, 0.6473], ["O", 0.4118, 0.6839, 0.9476], ["O", 0.3486, 0.7784, 0.7478], ["Si", 0.3031, 0.1262, 0.3069], ["O", 0.8947, 0.666, 0.7233], ["Si", 0.0043, 0.434, 0.1035], ["O", 0.1685, 0.3623, 0.5511], ["Si", 0.7769, 0.1035, 0.3859], ["Ca", 0.7898, 0.1981, 0.6849], ["N", 0.5823, 0.4353, 0.6938], ["Si", 0.9526, 0.6483, 0.4287], ["Si", 0.227, 0.4262, 0.0728], ["O", 0.5576, 0.963, 0.0434], ["O", 0.3165, 0.5516, 0.7902], ["Si", 0.6438, 0.5597, 0.2328], ["O", 0.0135, 0.9905, 0.783], ["Ca", 0.6503, 0.7575, 0.4466], ["Ca", 0.6399, 0.3446, 0.1235], ["O", 0.1967, 0.5177, 0.9743], ["Ca", 0.8447, 0.3889, 0.3861], ["N", 0.6624, 0.699, 0.2588], ["Si", 0.1899, 0.523, 0.8326], ["O", 0.7177, 0.5631, 0.102], ["O", 0.6111, 0.2338, 0.7722], ["N", 0.352, 0.5083, 0.3416], ["O", 0.6897, 0.4533, 0.2969], ["Si", 0.7289, 0.7049, 0.1247], ["O", 0.7461, 0.0114, 0.6701], ["O", 0.346, 0.8721, 0.0809], ["Si", 0.3223, 0.7426, 0.0416], ["O", 0.8008, 0.9752, 0.3491], ["O", 0.7302, 0.351, 0.5401], ["O", 0.4413, 0.1736, 0.6422], ["N", 0.1137, 0.128, 0.5063], ["Si", 0.7223, 0.4362, 0.6506], ["N", 0.0614, 0.79, 0.131], ["O", 0.9721, 0.5639, 0.0846], ["N", 0.4067, 0.4008, 0.5133], ["Ca", 0.3332, 0.0475, 0.016], ["O", 0.432, 0.3015, 0.8225], ["O", 0.0814, 0.6978, 0.4424], ["Si", 0.8022, 0.0736, 0.0086], ["O", 0.5249, 0.9031, 0.4707], ["O", 0.5177, 0.6358, 0.7642], ["O", 0.7048, 0.072, 0.9158], ["N", 0.4365, 0.0964, 0.3541], ["Si", 0.4838, 0.1754, 0.7706], ["O", 0.0984, 0.172, 0.89], ["Si", 0.715, 0.9005, 0.7396], ["Si", 0.1227, 0.3023, 0.9205], ["N", 0.2679, 0.2605, 0.367], ["O", 0.6516, 0.7567, 0.0311], ["N", 0.2083, 0.0275, 0.304], ["N", 0.8591, 0.1353, 0.4928]]}, "run_times": ["r²SCAN and HSE06 on the channel's crystal in our DFT code (4 atoms): 11 s on 16 vCPUs (Intel Xeon).", "melt, quench and vibrations of the glass with PET-MAD, 6 runs (124 atoms): 1,446 to 1,558 s each on 4 vCPUs (Intel Xeon).", "r²SCAN relaxation of the glass in our DFT code, 6 runs (124 atoms): 259 to 602 s each on 16 vCPUs (Intel Xeon).", "levels of the glass in our DFT code, once with HSE06 and twice with dielectric-dependent PBE0, 6 runs (124 atoms): 374 to 1,084 s each on 16 vCPUs (Intel Xeon).", "melt and quench of the insulator on the channel with PET-MAD, 10 runs (300 atoms): 548 to 1,594 s each on 16 vCPUs (AMD EPYC, Intel Xeon).", "r²SCAN relaxation of the stack in our DFT code, 10 runs (390 atoms): 411 to 1,501 s each on 16 vCPUs (Intel Xeon)."]}